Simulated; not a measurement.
{"formula": "Ir0.746Pd0.254", "space_group": "Fm-3m", "property": "random alloy", "of": {"alloy": "Ir1-xPdx", "x": 0.254}, "method": {"name": "r²SCAN on a special quasirandom cell of 63 atoms, at 0 K and without the entropy of mixing", "program": "The DFT code, and icet 4.0 for the arrangement", "known_error": "In our tests on six alloys of two metals, the mixing energy missed the measured or fitted one by 17 meV per atom on average, and by 48 in Cu–Au."}, "notes": ["The cell's spins were started in the ferromagnetic order that was found for Pd. No other start was tried, so a lower state may exist, and a real alloy's spins may be disordered. The mixing energy is taken from each end member's own lowest state, which for Ir has no moments.", "The distances are means over each shared site's 12 nearest atoms.", "The formation energy is relative to fcc Ir and fcc Pd (ferromagnetic in r²SCAN, unlike the real metal; the moments lower it by about 10 meV per atom).", "Our list of phases has no other structure of this formula, so none was compared."], "values": {"mixing_energy_meV_per_atom": 86.8, "interaction_parameter_eV_per_shared_site": 0.458, "formation_energy_eV_per_atom": 0.087, "net_spin_moment_μB_per_atom": 0.0, "density_g_per_cm3": 19.73, "volume_Å3_per_atom": 14.34, "volume_above_vegards_law_percent": -0.4, "mean_nearest_neighbour_distances_Å": {"Ir–Ir": 2.71, "Ir–Pd": 2.74, "Pd–Pd": 2.74}}, "structure": {"cell": {"a": 3.857}, "sites": [[{"Ir": 0.746, "Pd": 0.254}, "4a", 0, 0, 0]], "relaxed_in": "r²SCAN", "starting_structure": "one between the relaxed Ir and Pd, both begun in the structure of Ir, which is a measured one from the Crystallography Open Database"}, "ground_state": {"method": "r²SCAN", "program": "dft", "energy_above_hull_meV_per_atom": 87}, "notes_on_the_results": {"notes": ["The mixing energy takes the end members on the cell's own k-points, and would be 86.1 meV per atom with them on their usual meshes. In our tests on small cells of metals, the k-points left errors of up to 4 meV per atom in the mixing energy.", "The cell ended with next to no moment.", "The structure is the supercell's average, in Ir's symmetry, and the atoms lie up to 0.08 Å from its sites. A learned potential took the relaxation's first steps, and DFT finished it."]}, "run_times": {"this_property": ["r²SCAN single point, 16 runs: from 1 s (1 atom, 16×16×16 k-mesh, light settings) to 2.9 min (1 atom, 7,560 k-points, spin-polarised) on 4 vCPUs (AMD EPYC), summing to 4.9 min.", "r²SCAN single point (63 atoms, 120 k-points): 63 min on 16 vCPUs (AMD EPYC).", "r²SCAN relaxation, 5 runs (1 atom): from 4 s (18×18×18 k-mesh, 5 steps) to 17 s (24×24×24 k-mesh, spin-polarised, 4 steps) on 4 vCPUs (AMD EPYC), summing to 51 s.", "r²SCAN relaxation, 2 runs (63 atoms, 48 k-points, spin-polarised, 5 steps): 1.9 to 2.1 h each on 16 vCPUs (AMD EPYC).", "r²SCAN single point with band energies, 2 runs (1 atom, bands at 413 k-points): 2 s (14×14×14 k-mesh) and 10 s (24×24×24 k-mesh, spin-polarised) on 4 vCPUs.", "r²SCAN single point with density of states (1 atom, 21×21×21 k-mesh): 2 s on 4 vCPUs (AMD EPYC).", "r²SCAN+SOC single point with density of states (1 atom, 21×21×21 k-mesh): 8 s on 4 vCPUs (AMD EPYC).", "The learned potential PET-MAD, first guess at the structure, which DFT may not use (1 atom): 13 s on 4 vCPUs (AMD EPYC).", "The learned potential PET-OMat, relaxations of the shaken end members, with the choice of their supercell (63 atoms): 38 s on 4 vCPUs (AMD EPYC).", "icet and the learned potential PET-OMat, search for a special quasirandom structure, and its relaxation to start DFT from (63 atoms): 19 s on 4 vCPUs (Intel Xeon).", "Together these used 80 vCPU-hours.", "Of these, the runs added for a random alloy's supercell used 80 vCPU-hours.", "Its runs, timed or not, include those on its pure end members."]}}